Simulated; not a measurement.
{"formula": "Fe(SCN)2", "space_group": "C2/m", "property": "infrared spectrum", "method": {"name": "r²SCAN+rVV10, from the harmonic vibrations at Γ and the Born charges, with those charges from Berry phases, and with the electronic permittivity in HSE06", "program": "dft", "known_error": "In our tests of r²SCAN on 200 measured infrared and Raman lines of 41 crystals, half of the frequencies were within 1.6% and nine in ten within 7%, soft ones worst, but no intensity was compared with a measurement; none of those tests was on a magnet."}, "notes": ["In our tests HSE06's electronic permittivity was 5% below the measured one in MnO, and 7 to 25% below PBEsol+U's in four oxides.", "By symmetry, the optical modes are 6Ag + 3Bg, seen in Raman spectra alone; and 3Au + 6Bu, seen in infrared spectra alone.", "Only a few kinds of bond are examined in naming a mode's motion, so it may also stretch others.", "The magnetic order has less symmetry than the atoms, and the modes are averaged over its domains, so any splitting that it causes is left out.", "The lines are at their harmonic, transverse frequencies. Stability away from Γ wasn't calculated. Intensities are areas, averaged over directions and for a mole of the formula as it's written. A relative one has the largest as 100, and is null where symmetry forbids the line. Brackets give the direction of the field that is absorbed. Only the main shares of the kinetic energy are given.", "The remaining notes are on the crystal's structure and ground state.", "Without a U, the gap in r²SCAN+rVV10 of a compound with moments on an open d shell can be several times too narrow.", "r²SCAN+rVV10 can choose the wrong magnetic order, or give one to a crystal that really has none."], "caution": "The crystal's structure or ground state is in some doubt; see the notes after the results.", "values": {"infrared_active_lines": 9, "strongest_line_cm-1": 2152, "its_intensity_km_per_mol": 1729, "total_intensity_km_per_mol": 2228, "highest_polar_longitudinal_frequency_cm-1": 2183, "lines": [{"frequency_cm-1": 131, "symmetry": "Bg", "relative_intensity": null, "raman_active": true, "kinetic_energy": "S 85%", "motion": "shifts SCN groups"}, {"frequency_cm-1": 143, "symmetry": "Au (∥ b)", "relative_intensity": 9, "raman_active": false, "kinetic_energy": "Fe 64%, S 30%"}, {"frequency_cm-1": 162, "symmetry": "Bu (⊥ b)", "relative_intensity": 10, "raman_active": false, "kinetic_energy": "Fe 67%"}, {"frequency_cm-1": 164, "symmetry": "Ag", "relative_intensity": null, "raman_active": true, "kinetic_energy": "S 44%, N 39%, C 17%", "motion": "shifts SCN groups"}, {"frequency_cm-1": 176, "symmetry": "Bg", "relative_intensity": null, "raman_active": true, "kinetic_energy": "N 74%, C 16%", "motion": "turns SCN groups"}, {"frequency_cm-1": 184, "symmetry": "Ag", "relative_intensity": null, "raman_active": true, "kinetic_energy": "S 93%"}, {"frequency_cm-1": 210, "symmetry": "Bu (⊥ b)", "relative_intensity": 0, "raman_active": false, "kinetic_energy": "N 47%, S 45%", "motion": "turns SCN groups"}, {"frequency_cm-1": 213, "symmetry": "Au (∥ b)", "relative_intensity": 0, "raman_active": false, "kinetic_energy": "N 53%, S 29%", "motion": "turns SCN groups"}, {"frequency_cm-1": 246, "symmetry": "Ag", "relative_intensity": null, "raman_active": true, "kinetic_energy": "N 56%, C 24%, S 20%", "motion": "shifts SCN groups"}, {"frequency_cm-1": 310, "symmetry": "Bu (⊥ b)", "relative_intensity": 4, "raman_active": false, "kinetic_energy": "Fe 61%, S 23%"}, {"frequency_cm-1": 440, "symmetry": "Bg", "relative_intensity": null, "raman_active": true, "kinetic_energy": "C 72%, N 23%", "motion": "bends SCN groups"}, {"frequency_cm-1": 446, "symmetry": "Au (∥ b)", "relative_intensity": 1, "raman_active": false, "kinetic_energy": "C 66%, N 30%", "motion": "bends SCN groups"}, {"frequency_cm-1": 461, "symmetry": "Bu (⊥ b)", "relative_intensity": 1, "raman_active": false, "kinetic_energy": "C 67%, N 25%", "motion": "bends SCN groups"}, {"frequency_cm-1": 470, "symmetry": "Ag", "relative_intensity": null, "raman_active": true, "kinetic_energy": "C 73%, N 21%", "motion": "bends SCN groups"}, {"frequency_cm-1": 809, "symmetry": "Bu (⊥ b)", "relative_intensity": 3, "raman_active": false, "kinetic_energy": "N 40%, S 36%, C 23%", "motion": "stretches C–S"}, {"frequency_cm-1": 812, "symmetry": "Ag", "relative_intensity": null, "raman_active": true, "kinetic_energy": "N 40%, S 37%, C 23%", "motion": "stretches C–S"}, {"frequency_cm-1": 2150, "symmetry": "Ag", "relative_intensity": null, "raman_active": true, "kinetic_energy": "C 60%, N 40%", "motion": "stretches C–N"}, {"frequency_cm-1": 2152, "symmetry": "Bu (⊥ b)", "relative_intensity": 100, "raman_active": false, "kinetic_energy": "C 60%, N 40%", "motion": "stretches C–N"}]}, "structure": {"cell": {"a": 10.538, "b": 3.7, "c": 6.096, "beta": 104.9}, "sites": [["Fe", "2a", 0, 0, 0], ["C", "4i", 0.2387, 0, 0.7837], ["N", "4i", 0.1373, 0, 0.8283], ["S", "4i", 0.3826, 0, 0.7266]], "relaxed_in": "r²SCAN+rVV10", "starting_structure": "a measured one from the Crystallography Open Database"}, "ground_state": {"method": "r²SCAN+rVV10", "program": "dft", "energy_above_hull_meV_per_atom": 365, "magnetic_order": "antiferromagnetic"}, "notes_on_the_results": {"notes": ["The Born charges, as means over directions and each element's atoms, are 2.04 for Fe, 0.86 for C, −0.98 for N and −0.90 for S. A line's dipole needn't follow from the mean Born charges, since their principal values run from 0.94 to 2.59 for Fe, from −0.03 to 2.58 for C, from −2.04 to −0.43 for N and from −1.64 to −0.22 for S.", "The remaining notes are on the crystal's structure and ground state.", "In its magnetic order, a distortion shifts atoms by up to 0.01 Å, which is averaged out in the structure that is given."]}, "run_times": {"this_property": ["r²SCAN+rVV10 finite-difference Γ-point phonons with their ground state (14 atoms, 120 k-points, spin-polarised): 7.6 min on 16 vCPUs (AMD EPYC).", "r²SCAN+rVV10 single point with Berry-phase polarisation, 22 runs (14 atoms, 252 k-points, spin-polarised): 23 to 81 s each on 16 vCPUs, summing to 21 min.", "HSE06 single point (14 atoms, 36 k-points, spin-polarised): 34 s on 16 vCPUs (AMD EPYC).", "HSE06 DFPT permittivity and Born charges with their ground state (14 atoms, 36 k-points, further k-points of its own for the field's response, spin-polarised): 2.9 min on 32 vCPUs (AMD EPYC).", "Together these used 9.4 vCPU-hours."]}}